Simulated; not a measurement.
{"formula": "Si2ON2", "space_group": "Cmc2_1", "property": "a dopant's or impurity's charge states, levels and formation energy", "of": {"defect": "Ga on Si's site"}, "series": ["Guests on Si's site in Si2ON2 (Cmc2_1)", "Ga on Si's site in different crystals"], "results": {"r²SCAN": {"method": {"name": "r²SCAN supercell at one k-point, searched from several starting structures in PBEsol, corrected for its size, and set against HSE06's band edges, with the energies of the states that are stable or nearly so from a larger supercell of 160 atoms", "program": "VASP 6.6.1 for the supercells and the alignment of the band edges, and our DFT code for the host's permittivities, gap in HSE06 and competing phases, with our own scripts for the search, the relaxations and the size correction", "known_error": "As it's run here, 23 levels of single acceptors were 0.20 eV from measured ones on average, or 48% of their mean depth, and mostly too deep. It gave no value for 1 more, which may be the harder ones. The tests of the method as it's run here weren't blind: the calculation, and our rules for which values count, were refined after results on those cases had been seen, though nothing was fitted to them. With earlier builds and no larger supercell, a blind test missed our pass mark on 15 acceptors, whose depths were 0.20 eV from measured ones on average (75% of the mean depth), and mostly too large. Localised holes have come out as much as 0.8 eV too deep, which for Zn in Ga₂O₃ was 108% of the measured depth. Formation energies were checked only for 8 interstitial 3d metals in Si, and were 0.43 eV (16%) from measured ones on average, and mostly too low.", "formation_energies": "They are VASP's, all lowered by 0.09 eV, which is our DFT code's difference from it on single points at a charge of −1, each with its own elements. That is because VASP's PAW files here are lighter."}, "values": {"host_band_gap_in_HSE06_eV": 6.62, "stable_charges": [0, -1, -3], "further_charges_may_be_stable": true, "transition_levels": [{"charges": "0/-1", "rests_on": "the carrier's orbital in the distorted cell without it, which avoids self-interaction", "above_valence_band_eV": 1.42, "below_conduction_band_eV": 5.19, "kind": "hole localised at the defect"}, {"charges": "-1/-3", "above_valence_band_eV": 6.26, "below_conduction_band_eV": 0.36}], "formation_energy_with_fermi_level_at_valence_band_top_eV": {"0": 2.74, "-1": 4.16, "-3": 16.68}, "formation_energy_with_fermi_level_in_mid_gap_eV": 0.86, "growth_for_these_energies": {"favours_the_defect": "most", "chemical_potentials_from_elements_at_0_K_eV": {"Ga": -0.27, "Si": -1.69}, "in_equilibrium_with": ["N₂ gas at 1000 K and 1 bar", "solid GaN from the Materials Project", "solid SiO₂ from the Materials Project"]}, "unpaired_electrons": {"0": 1, "-1": 0, "-3": 0}, "capture_of_a_carrier": {"charge_before": 0, "captures": "electron", "zero_phonon_line_eV": 5.19, "relaxation_energy_eV": 0.99, "mean_phonon_energy_meV": 92, "huang_rhys_factor": 10.7, "classical_barrier_to_nonradiative_capture_eV": 4.48, "emission_peak_if_radiative_eV": 4.21, "emission_width_at_300_K_eV": 0.73}}, "bader_charges": {"method": "Bader's partition of r²SCAN's density in our DFT code, on VASP's structures and spins, in units of e. They are usually much smaller than formal charges.", "by_the_cell's_charge": {"−1": {"guest": 1.84, "atom_that_it_replaces": 3.26, "nearest_neighbours": [{"element": "O", "count": 1, "mean_charge": -1.55, "in_the_perfect_crystal": -1.7}, {"element": "N", "count": 3, "mean_charge": -2.24, "in_the_perfect_crystal": -2.41}]}, "−3": {"guest": 1.22, "atom_that_it_replaces": 3.26, "nearest_neighbours": [{"element": "Si", "count": 1, "mean_charge": 2.45, "in_the_perfect_crystal": 3.26}, {"element": "O", "count": 1, "mean_charge": -1.66, "in_the_perfect_crystal": -1.7}, {"element": "N", "count": 3, "mean_charge": -2.27, "in_the_perfect_crystal": -2.41}]}}}, "second_code": {"method": "Our DFT code repeated the stable states in r²SCAN as single points on VASP's structures and spins, with its own PAW files and its own energies of the elements. It then searched each for a lower electronic state, with the spin free and the atoms held. The structures, the band edges, any change in a larger supercell and any hydrogen-like estimate are taken from the first calculation, so those aren't checked. For a localised carrier only the closed shell at its structure was repeated, since its energy is taken from that.", "levels_above_valence_band": {"(0/−1)": {"VASP_eV": 1.42, "dft_eV": 1.41, "difference_as_percent_of_the_gap": -0.1}, "(−1/−3)": {"VASP_eV": 6.26, "dft_eV": 6.27, "difference_as_percent_of_the_gap": 0.2}}, "formation_energy_from_the_elements_in_mid_gap": {"VASP_eV": 2.37, "dft_eV": 2.28, "difference_as_percent": -3.9}, "search_by_charge": {"−1": "It found no state more than 0.05 eV lower.", "−3": "It found no state more than 0.05 eV lower."}}}, "HSE06": {"method": {"name": "HSE06 supercell at one k-point, with the atoms relaxed from where r²SCAN left them after a search in PBEsol, and corrected for its size, with r²SCAN's changes of energy in a larger supercell of 160 atoms", "program": "Our DFT code, after the semilocal runs in VASP 6.6.1, with our own scripts for the search, the relaxations and the size correction", "known_error": "As it's run here, 22 levels of single acceptors were 0.12 eV from measured ones on average, or 29% of their mean depth. It gave no value for 2 more, which may be the harder ones. The tests of the method as it's run here weren't blind: the calculation, and our rules for which values count, were refined after results on those cases had been seen, though nothing was fitted to them. It usually binds a localised hole less deeply than the study in r²SCAN does."}, "values": {"host_band_gap_eV": 6.6, "stable_charges": [1, 0, -1, -3], "further_charges_may_be_stable": true, "transition_levels": [{"charges": "+1/0", "above_valence_band_eV": 0.06, "below_conduction_band_eV": 6.54}, {"charges": "0/-1", "above_valence_band_eV": 0.76, "below_conduction_band_eV": 5.83}, {"charges": "-1/-3", "above_valence_band_eV": 6.23, "below_conduction_band_eV": 0.37}], "capture_of_a_carrier": {"charge_before": 0, "captures": "electron", "zero_phonon_line_eV": 5.83, "relaxation_energy_eV": 1.09, "mean_phonon_energy_meV": 92, "huang_rhys_factor": 11.9, "classical_barrier_to_nonradiative_capture_eV": 5.17, "emission_peak_if_radiative_eV": 4.74, "emission_width_at_300_K_eV": 0.77}}}, "DD-RSH-CAM": {"method": {"name": "DD-RSH-CAM supercell at one k-point, with the atoms relaxed from where r²SCAN left them after a search in PBEsol, and corrected for its size, with r²SCAN's changes of energy in a larger supercell of 160 atoms", "program": "Our DFT code, after the semilocal runs in VASP 6.6.1, with our own scripts for the search, the relaxations and the size correction", "known_error": "As it's run here, 20 levels of single acceptors were 0.53 eV from measured ones on average, or 122% of their mean depth, and mostly too deep. We count that as a miss. It gave no value for 4 more, which may be the harder ones. The tests of the method as it's run here weren't blind: the calculation, and our rules for which values count, were refined after results on those cases had been seen, though nothing was fitted to them. Localised holes have come out over 1 eV too deep, which for Li in MgO is over 150% of the measured depth."}, "values": {"host_band_gap_eV": 8.13, "stable_charges": [1, 0, -1, -3], "further_charges_may_be_stable": true, "transition_levels": [{"charges": "+1/0", "above_valence_band_eV": 1.09, "below_conduction_band_eV": 7.04}, {"charges": "0/-1", "above_valence_band_eV": 1.86, "below_conduction_band_eV": 6.27}, {"charges": "-1/-3", "above_valence_band_eV": 7.46, "below_conduction_band_eV": 0.67}], "capture_of_a_carrier": {"charge_before": 0, "captures": "electron", "zero_phonon_line_eV": 6.27, "relaxation_energy_eV": 1.25, "mean_phonon_energy_meV": 93, "huang_rhys_factor": 13.4, "classical_barrier_to_nonradiative_capture_eV": 5.03, "emission_peak_if_radiative_eV": 5.02, "emission_width_at_300_K_eV": 0.83}}}}, "agreement": "The functionals r²SCAN, HSE06 and DD-RSH-CAM agree that this defect can turn negative (an acceptor level), but not on whether it can also turn positive (a donor level): in r²SCAN it is stable at a charge of 0, −1 and −3; in HSE06 and DD-RSH-CAM at +1, 0, −1 and −3. A level counts here however deep it is, and needn't dope the crystal. In r²SCAN a state at a disputed charge isn't counted, so that difference may not be real. Further charges may be stable in each. Of the levels that can be compared, (+1/0) differs most: HSE06 and DD-RSH-CAM put it 1% and 13% of the way up their gaps, and differ by 12% of the gap. These results aren't independent: the hybrids start from r²SCAN's structures and spins, or from each other's, and try no other charge, and r²SCAN takes HSE06's band edges.", "formation_energy_from_the_elements_in_mid_gap": {"about": "The guest comes from its element at 0 K, and any atom that it replaces returns to its own, so no compound limits their chemical potentials. The Fermi level is in the middle of HSE06's gap, and each method has its own lowest charge there. The elements have r²SCAN's structures and magnetic orders in each method, but for weak moments and moves worth under 0.05 eV, and any change that r²SCAN found in a larger supercell is added in each. Unless it's noted otherwise, the r²SCAN and rev-vdW-DF2 values are VASP's, shifted by our DFT code's difference from it on single points in r²SCAN. The HSE06 value comes from the same code and supercells as its levels, with no dispersion forces. The rev-vdW-DF2 value comes from single points in VASP on r²SCAN's structures and spins, at each charge within 0.5 eV of the lowest in r²SCAN. HSE06's and rev-vdW-DF2's formation energies haven't been checked against measurements.", "r²SCAN": {"program": "VASP, shifted towards our DFT code", "charge": -1, "energy_eV": 2.28}, "HSE06": {"program": "our DFT code", "charge": -1, "energy_eV": 2.26, "by_charge_with_fermi_level_at_valence_band_top_eV": {"+1": 4.74, "0": 4.79, "−1": 5.56, "−3": 18.02}}, "rev-vdW-DF2": {"program": "VASP, shifted towards our DFT code", "charge": -1, "energy_eV": 2.12}, "agreement": {"on_the_sign": "they agree", "spread_eV": 0.16, "spread_as_percent_of_the_mean_size": 7}}, "explaining_quantities": {"about": "These are for the first supercell, and the charges that came out stable, except those whose energy is only an estimate. Each functional relaxes from the last one's structure, and stops once it's predicted to gain under 8 meV more (16 in r²SCAN, after its first step), so distances may be a few hundredths of an Å off its own minimum, or still the last one's. One k-point can split bonds that should be equal, by as much as 6% for a soft centre in a narrow gap, and so a splitting of that size doesn't show a real distortion. A guest's move off its site may be false too. Orbitals are Kohn–Sham ones at the supercell's one k-point, which misses the band edges, and count from that functional's own valence-band top with no correction for the cell's charge, so they aren't transition levels. The nearest atoms needn't all be bonded.", "host_band_edges_on_r²SCAN's_structure_with_the_mean_potentials_aligned": {"r²SCAN": {"valence_band_top_eV": 0.0, "conduction_band_bottom_eV": 5.63}, "HSE06": {"valence_band_top_eV": -0.72, "conduction_band_bottom_eV": 5.9}}, "host_static_permittivity_in_r²SCAN_principal_values": [5.4, 6.1, 6.5], "r²SCAN": {"moments_and_shares": "within VASP's atomic spheres", "nearest_atoms_of_the_replaced_atom_Å": {"O": [1.62], "N": [1.72, 1.72, 1.73]}, "by_charge": {"0": {"nearest_atoms_Å": {"O": [1.78], "N": [1.85, 1.85, 1.97]}, "guest_off_its_site_Å": 0.16, "largest_move_of_a_host_atom_Å": 0.32, "percent_of_the_trapped_carrier_on_the_guest": 2}, "-1": {"nearest_atoms_Å": {"O": [1.81], "N": [1.86, 1.87, 1.88]}, "guest_off_its_site_Å": 0.07, "largest_move_of_a_host_atom_Å": 0.33, "the_cell's_moment_μB": 0, "highest_filled_orbital": {"eV": 0.1, "percent_on_the_guest": 1}, "lowest_empty_orbital": {"eV": 6.17, "percent_on_the_guest": 2}}, "-3": {"nearest_atoms_Å": {"N": [1.96, 1.96, 2.0], "Si": [2.36], "O": [2.39]}, "guest_off_its_site_Å": 0.47, "largest_move_of_a_host_atom_Å": 1.63, "the_cell's_moment_μB": 0, "highest_filled_orbital": {"eV": 2.08, "percent_on_the_guest": 24}, "lowest_empty_orbital": {"eV": 5.98, "percent_on_the_guest": 19}}}}, "HSE06": {"moments_and_shares": "Hirshfeld's and Voronoi's, in our DFT code", "nearest_atoms_of_the_replaced_atom_Å": {"O": [1.62], "N": [1.72, 1.72, 1.73]}, "by_charge": {"+1": {"nearest_atoms_Å": {"O": [1.75], "N": [1.83, 1.91, 1.95]}, "guest_off_its_site_Å": 0.16, "largest_move_of_a_host_atom_Å": 0.3, "the_cell's_moment_μB": 2, "moment_on_the_guest_μB": 0.04, "highest_filled_orbital": {"eV": -0.19, "percent_on_the_guest": 0}, "lowest_empty_orbital": {"eV": 0.98, "percent_on_the_guest": 2}}, "0": {"nearest_atoms_Å": {"O": [1.78], "N": [1.84, 1.85, 1.98]}, "guest_off_its_site_Å": 0.17, "largest_move_of_a_host_atom_Å": 0.31, "the_cell's_moment_μB": 1, "moment_on_the_guest_μB": 0.02, "highest_filled_orbital": {"eV": -0.09, "percent_on_the_guest": 1}, "lowest_empty_orbital": {"eV": 1.33, "percent_on_the_guest": 2}}, "-1": {"nearest_atoms_Å": {"O": [1.81], "N": [1.86, 1.87, 1.88]}, "guest_off_its_site_Å": 0.07, "largest_move_of_a_host_atom_Å": 0.32, "the_cell's_moment_μB": 0, "highest_filled_orbital": {"eV": 0.09, "percent_on_the_guest": 1}, "lowest_empty_orbital": {"eV": 7.14, "percent_on_the_guest": 1}}, "-3": {"nearest_atoms_Å": {"N": [1.95, 1.96, 1.99], "Si": [2.38], "O": [2.39]}, "guest_off_its_site_Å": 0.45, "largest_move_of_a_host_atom_Å": 1.62, "the_cell's_moment_μB": 0, "highest_filled_orbital": {"eV": 2.24, "percent_on_the_guest": 22}, "lowest_empty_orbital": {"eV": 6.95, "percent_on_the_guest": 12}}}}, "DD-RSH-CAM": {"moments_and_shares": "Hirshfeld's and Voronoi's, in our DFT code", "nearest_atoms_of_the_replaced_atom_Å": {"O": [1.61], "N": [1.72, 1.72, 1.73]}, "by_charge": {"+1": {"nearest_atoms_Å": {"O": [1.74], "N": [1.82, 1.92, 1.95]}, "guest_off_its_site_Å": 0.17, "largest_move_of_a_host_atom_Å": 0.3, "the_cell's_moment_μB": 2, "moment_on_the_guest_μB": 0.04, "highest_filled_orbital": {"eV": -0.21, "percent_on_the_guest": 0}, "lowest_empty_orbital": {"eV": 3.15, "percent_on_the_guest": 2}}, "0": {"nearest_atoms_Å": {"O": [1.76], "N": [1.84, 1.84, 1.99]}, "guest_off_its_site_Å": 0.18, "largest_move_of_a_host_atom_Å": 0.3, "the_cell's_moment_μB": 1, "moment_on_the_guest_μB": 0.02, "highest_filled_orbital": {"eV": -0.1, "percent_on_the_guest": 0}, "lowest_empty_orbital": {"eV": 3.55, "percent_on_the_guest": 2}}, "-1": {"nearest_atoms_Å": {"O": [1.79], "N": [1.86, 1.86, 1.88]}, "guest_off_its_site_Å": 0.06, "largest_move_of_a_host_atom_Å": 0.31, "the_cell's_moment_μB": 0, "highest_filled_orbital": {"eV": 0.1, "percent_on_the_guest": 1}, "lowest_empty_orbital": {"eV": 8.7, "percent_on_the_guest": 1}}, "-3": {"nearest_atoms_Å": {"N": [1.95, 1.95, 1.99], "O": [2.38], "Si": [2.41]}, "guest_off_its_site_Å": 0.44, "largest_move_of_a_host_atom_Å": 1.62, "the_cell's_moment_μB": 0, "highest_filled_orbital": {"eV": 2.51, "percent_on_the_guest": 24}, "lowest_empty_orbital": {"eV": 8.54, "percent_on_the_guest": 10}}}}}, "structure": {"host": {"relaxed_in": "r²SCAN", "relaxed_by": "our DFT code", "cell": {"a": 8.885, "b": 5.501, "c": 4.856}, "sites": [["Si", "8b", 0.1768, 0.1507, 0], ["O", "4a", 0, 0.2111, 0.0515], ["N", "8b", 0.2182, 0.1241, 0.6551]], "starting_structure": "a measured one from the Crystallography Open Database"}, "defect_in_r²SCAN": {"supercell_vectors_Å": [[8.885, -5.501, 0.0], [-8.885, -5.501, 0.0], [0.0, -5.501, -9.712]], "the_16_nearest_atoms_from_the_guest_by_charge_Å": {"0": [["O", -1.67, 0.4, 0.48], ["N", 0.44, -0.28, -1.77], ["N", 1.18, 1.15, 0.85], ["N", 0.44, -1.72, 0.84], ["Si", 1.4, 0.95, -2.41], ["Si", 1.43, 2.63, 0.05], ["Si", 0.07, -1.78, -2.41], ["Si", 1.44, 0.98, 2.5], ["N", 1.01, 2.46, -1.62], ["Si", 0.08, -1.79, 2.55], ["Si", -3.14, -0.08, 0.09], ["Si", 1.4, -2.94, 0.02], ["N", 0.5, -0.28, 3.23], ["O", -1.5, -2.12, -2.11], ["N", 0.97, -3.05, -1.62], ["O", 2.97, 0.65, -2.14]], "-1": [["O", -1.68, 0.54, 0.39], ["N", 0.39, -0.19, -1.81], ["N", 1.16, 1.24, 0.79], ["N", 0.32, -1.68, 0.78], ["Si", 0.04, -1.71, 2.43], ["Si", 1.35, 1.04, -2.44], ["Si", 0.05, -1.7, -2.45], ["Si", 1.4, 1.05, 2.44], ["Si", 1.4, 2.71, 0.01], ["Si", 1.3, -2.8, 0.01], ["Si", -3.14, 0.01, 0.05], ["N", 0.99, 2.55, -1.67], ["N", 0.45, -0.2, 3.18], ["O", -1.53, -2.04, -2.19], ["N", 0.95, -2.96, -1.68], ["O", 2.93, 0.74, -2.18]], "-3": [["N", 0.82, -0.25, -1.76], ["N", 1.33, 1.17, 0.84], ["N", 0.71, -1.68, 0.82], ["Si", -2.35, -0.08, 0.28], ["O", -1.51, -0.22, 1.84], ["Si", 0.46, -1.74, -2.4], ["Si", 0.38, -1.74, 2.48], ["Si", 1.74, 0.98, -2.38], ["Si", 1.73, 2.61, 0.07], ["Si", 1.74, 0.98, 2.46], ["O", -1.11, -2.13, -2.17], ["N", 1.37, 2.5, -1.62], ["Si", 1.7, -2.81, 0.08], ["N", 0.89, -0.27, 3.28], ["N", -3.03, -0.23, -1.54], ["N", -3.06, -1.64, 0.81]]}}}, "notes": {"on all the methods": ["Charges from +1 to −3 were calculated, in a supercell of 80 atoms whose images lie 10.4 Å apart. There, at one mean-value k-point, away from Γ, VASP relaxed 64 defect structures with PBEsol, and then, with r²SCAN, the best at each charge that the defect held. A relaxation stops, often at its first step in the second functional, once it is predicted to gain under 4 meV more in the first or 8 meV in the second (16 after its first step), and that gain is counted. One that runs out of steps may have up to 50 meV left. The size correction (after Kumagai and Oba) uses a static permittivity of 5.4 to 6.5 by axis. Of the structures in PBEsol, 16 began from random distortions, at charges of −1 and −3, and one of these came to no usable end. Where PBEsol left other forms near the best there, the lowest few were relaxed in r²SCAN too. Last, three in PBEsol began from the best structure of a nearby charge. That stage found no clearly lower state that is counted. Since the first supercell's size can decide between close structures, one more of them, at a charge of −3, was relaxed in r²SCAN in a larger one too. For the charge −3 such a structure lies 0.14 eV (2% of HSE06's gap) below the earlier choice there, and 0.07 eV above it in the first supercell. It takes that one's place in both cells. A structure that was replaced didn't go on to the hybrids, in which it could be the lower.", "Only the nearest neighbours are listed, so longer bonds may be left out.", "Every value leaves out spin–orbit coupling, which in r²SCAN hardly changes the host's gap.", "The host was relaxed with its symmetry kept. On a coarser k-mesh that both codes took, VASP's gap with the supercell's PAW files differs from our DFT code's in HSE06 by +0.005 eV (+0.1%), and in DD-RSH-CAM by +0.015 eV (+0.2%).", "DD-RSH-CAM's share of exact exchange comes from the electronic permittivity in r²SCAN, and wasn't made self-consistent. Fitted to the screening in the random-phase approximation on r²SCAN's bands, its inverse range is 1.41 Å⁻¹.", "The search can still miss a lower structure. In 91 settled defects of a random sample, twelve further random starting structures at each charge that they held lowered the least energy at some Fermi level by over 0.1 eV in 11, in r²SCAN's first supercell. The median of those falls was 0.4 eV (17% of the gap), and the largest 1.9 eV. Counting unstable charges too, 27 of 424 states fell by over 0.1 eV. This record's values include no such further random structures.", "To scale any error here, 0.1 eV is 1.5% of this crystal's gap in HSE06. The tests and other runs of ours that the methods' notes cite mostly used earlier builds of the programs."], "on r²SCAN": ["Aligned by the mean electrostatic potential, HSE06's valence-band top lies 0.72 eV below r²SCAN's, and its conduction-band bottom 0.27 eV above r²SCAN's, whose gap is 5.63 eV with the supercell's settings. Unless it is said below, a deep level stays put while those edges move, so its depth changes by that edge's shift.", "With r²SCAN, VASP also relaxed the states that are stable or nearly so in a larger supercell, of 160 atoms whose images lie 13.2 Å apart, and corrected them likewise. That changed their energies by −0.03 eV at 0 with the hole trapped, −0.06 eV at −1, −0.06 eV at −2 and +0.03 eV at −3. The results include those changes, while the structures and the relaxation that follows a capture are the first cell's. Any other charge takes the change of the nearest one that was repeated without a trapped carrier, or of that one's earlier structure where the larger cell chose another. Counting from the valence-band top, and with the structures that the larger cell chose, the first cell alone gave (0/−1) at 1.45 eV; (−1/−3) at 6.21 eV.", "At the level (0/−1) the hole is localised on a single N (one with 1 Ga and 2 Si neighbours). Its energy is taken from the orbital that it empties, in the distorted cell with that orbital filled, since r²SCAN would spread it out, and moves with the valence-band top from r²SCAN to HSE06. The level (−1/−3) takes more than one electron at once (negative U), and there the charge −2 lies 1.03 eV higher. It isn't known whether the defect can turn positive, since no starting structure put a second hole into the first one's distortion.", "At a charge of −1, it has 1 O at 1.81 Å and 3 N at 1.87 Å, where Si had 1 O at 1.62 Å and 3 N at 1.72 Å. At a charge of −3, it has 3 N at 1.96 to 2.00 Å, 1 Si at 2.36 Å and 1 O at 2.39 Å, where Si had 1 O at 1.62 Å and 3 N at 1.72 Å, and lies 0.5 Å off the site, and one O atom has moved 1.6 Å away from the defect's site. At a charge of 0 the defect has the localised hole. 72% of its orbital is on one N. The N's 2 bonds to Si, of 1.68 Å, lengthen by 0.08 Å, and its bond to Ga, of 1.88 Å, lengthens by 0.09 Å.", "At a charge of 0 the defect can capture an electron from the conduction-band bottom, which frees 5.19 eV. The atoms then move, by 1.4 amu^½ Å in mass-weighted distance, and give 0.99 eV to phonons, so the emission peaks at 4.21 eV. Of that relaxation, 0.30 eV is the correction for the cell's size, mostly for the ions' polarisation beyond it. The motion and its forces are only those within the cell. By the forces that set off that motion, the phonons' mean energy is 92 meV, and so the Huang–Rhys factor is 11. That makes the band 0.71 eV wide at half its height in the cold, and 0.73 eV at 300 K. The two states' parabolas cross 4.5 eV up, which is the classical barrier to capture without light. Any error in HSE06's gap passes into these energies. Stiff modes rule the phonons' mean energy, so the Huang–Rhys factor is a lower bound. The electron is taken from its band's edge, though by this method it first traps itself in this crystal, by perhaps 0.17 eV, which would lower the zero-phonon line by as much. In our tests of an earlier version of this method in GaN, emission peaks were 0.15 to 0.9 eV too low, or 4 to 26% of its gap.", "The search stops at a charge of −3, though the defect may have room for more electrons. So a level may be missing, and the formation energy too high where the Fermi level is high. Runs beyond it were made, but some didn't settle or moved atoms too far out for this cell.", "These further numbers aren't settled. A state at a charge of +1 isn't counted, since this method can't put a further, loosely held hole on the same footing as the trapped first one. If it is counted, then by r²SCAN's own states, at +1, 0, −1, −2 and −3, without the trapped one, (+1/−1) lies 0.35 eV above the valence-band top. A carrier in a wide orbital is counted from its band edge there, and moves with it from r²SCAN to HSE06. The energy of so spread a hole depends on the cell. At its one k-point, the perfect crystal's highest filled level lies 0.10 eV below the valence-band top.", "By this method a hole also traps itself in the perfect crystal, by 0.26 eV, so no more than the rest of its depth binds it to the defect.", "With the Fermi level at the valence-band top, the formation energy is 11.45 eV at a charge of −2. By these runs that charge is never stable.", "N₂ and O₂ are taken as no richer than at 1000 K and 1 bar, and all else is at 0 K. With the Fermi level less than 2.45 eV below the conduction-band bottom its energy is below zero, so it would form until it had pushed the Fermi level back.", "The size correction reaches 2.5 eV in the first supercell, so the energy at a charge of −3 is less sure. HSE06 often makes so wide a gap too narrow, by a few tenths of an eV or, in the widest, by over 2 eV, so levels may lie further from one edge or both than is given, and one just inside the true gap may be missed. The edges' error also passes into the formation energies of charged states, and of those with a shallow or localised carrier.", "The chemical potentials rest on energies at 0 K in r²SCAN, by our DFT code, of the elements, the host and any competing phases, each relaxed within its symmetry and searched for lower magnetic states in small cells. Those phases were picked from lists of known and predicted crystals by earlier calculations and learned potentials' estimates, so one may have been missed. Unmeasured cells that seem to be only the host with a little of the guest weren't counted."], "on HSE06": ["Our DFT code then relaxed the perfect cell and six of the defect's structures in HSE06, on the same lattice. The perfect cell's atoms hardly moved. The valence-band top and the gap of 6.60 eV are HSE06's by our DFT code for the crystal's own cell, whose atoms were relaxed likewise, but on a k-mesh and with its symmetry kept. That narrowed the gap by 0.02 eV.", "At each structure's end our DFT code searched for a lower electronic state, with the net spin free. The atoms were held in that search, so it can miss a state that is lower only once they have moved. For the states that count it found none more than 0.03 eV lower.", "With r²SCAN, VASP also relaxed the states that are stable or nearly so in a larger supercell, of 160 atoms whose images lie 13.2 Å apart, and corrected them likewise. That changed their energies by −0.03 eV at 0, −0.06 eV at −1, −0.06 eV at −2 and +0.03 eV at −3. HSE06 wasn't run in that cell, and its energies at those charges are given the same changes. Any other charge takes the change of the nearest one that was repeated without a trapped carrier, or of that one's earlier structure where the larger cell chose another. Where its own hole is spread and not trapped, that state takes the change of the one without it.", "As the Fermi level rises through the gap, the defect's charge goes from +1 to 0, then −1, then −3. (+1/0) lies 0.06 eV above the valence-band top and 6.54 eV below the conduction-band bottom. (0/−1) lies 0.76 eV above the valence-band top and 5.83 eV below the conduction-band bottom. (−1/−3) lies 6.23 eV above the valence-band top and 0.37 eV below the conduction-band bottom. It takes more than one electron at once (negative U), and there the charge −2 lies 1.16 eV higher.", "Counting from the valence-band top, the study from r²SCAN's energies, in HSE06's gap of 6.62 eV on r²SCAN's structure, has (0/−1) at 1.42 eV; (−1/−3) at 6.26 eV. That study's energy at a charge of 0 isn't plain r²SCAN's, whose self-interaction tends to spread a carrier. The trapped hole's energy is taken from its orbital, as calculated in the same structure without that carrier.", "At a charge of −1, it has 1 O at 1.81 Å and 3 N at 1.87 Å, where Si had 1 O at 1.62 Å and 3 N at 1.72 Å. At a charge of 0, with one unpaired electron and 70% of the atoms' spin on one N, it has 1 O at 1.78 Å and 3 N at 1.84 to 1.98 Å, where Si had 1 O at 1.62 Å and 3 N at 1.72 Å. At a charge of +1, with two unpaired electrons and 69% of the atoms' spin on two N, it has 1 O at 1.75 Å and 3 N at 1.83 to 1.95 Å, where Si had 1 O at 1.62 Å and 3 N at 1.72 Å. At a charge of −3, it has 3 N at 1.95 to 1.99 Å and 1 Si at 2.38 Å, where Si had 1 O at 1.62 Å and 3 N at 1.72 Å (of which 1 O is now 2.39 Å away), and lies 0.4 Å off the site, and one O atom has moved 1.6 Å away from the defect's site.", "The defect's own relaxation in HSE06 gained 0.42 eV at +1, 0.01 eV at 0, 0.01 eV at −1, 0.01 eV at −2 and 0.02 eV at −3. With self-interaction taken out, the study in r²SCAN traps a hole 1.42 eV from the valence-band top, at a charge of 0. Methods can differ by half an eV or more on such a carrier, even on one structure.", "At a charge of 0 the defect can capture an electron from the conduction-band bottom, which frees 5.83 eV. The atoms then move, by 1.5 amu^½ Å in mass-weighted distance, and give 1.09 eV to phonons, so the emission peaks at 4.74 eV. Of that relaxation, 0.28 eV is the correction for the cell's size, mostly for the ions' polarisation beyond it. The motion and its forces are only those within the cell. By the forces that set off that motion, the phonons' mean energy is 92 meV, and so the Huang–Rhys factor is 12. That makes the band 0.74 eV wide at half its height in the cold, and 0.77 eV at 300 K. The two states' parabolas cross 5.2 eV up, which is the classical barrier to capture without light. Any error in HSE06's gap passes into these energies. Stiff modes rule the phonons' mean energy, so the Huang–Rhys factor is a lower bound. This hybrid's light, as it's calculated here, wasn't checked against measurement.", "The search stops at a charge of −3, though the defect may have room for more electrons. So a level may be missing where the Fermi level is high. Runs beyond it were made, but some didn't settle or moved atoms too far out for this cell.", "No starting structure put a second hole into the first one's distortion, so a state with two may lie lower than any here, which would deepen its level or add one.", "The level (+1/0) lies so near the valence-band top that the charge +1 may not be stable. HSE06 often makes so wide a gap too narrow, by a few tenths of an eV or, in the widest, by over 2 eV, so levels may lie further from one edge or both than is given, and one just inside the true gap may be missed.", "The search can miss holes that are trapped on separate anions, and the hybrid was given a further start for them only where its notes say so, on one choice of atoms. So a state with several holes may lie lower than any here, by some tenths of an eV or more, which would move or add levels on the valence band's side."], "on DD-RSH-CAM": ["Our DFT code then relaxed the perfect cell and six of the defect's structures in DD-RSH-CAM, on the same lattice. The perfect cell's atoms moved by up to 0.09 Å, which gained 0.27 eV, and the defect's structures were given the same moves beforehand. The valence-band top and the gap of 8.13 eV are DD-RSH-CAM's by our DFT code for the crystal's own cell, whose atoms were relaxed likewise, but on a k-mesh and with its symmetry kept. That narrowed the gap by 0.09 eV. DD-RSH-CAM's share of exact exchange falls from 100% at short range to 31% at long range, which is the inverse of the crystal's electronic permittivity, and is half way between at 0.3 Å.", "At each structure's end our DFT code searched for a lower electronic state, with the net spin free. The atoms were held in that search, so it can miss a state that is lower only once they have moved. For the states that count it found none more than 0.03 eV lower.", "With r²SCAN, VASP also relaxed the states that are stable or nearly so in a larger supercell, of 160 atoms whose images lie 13.2 Å apart, and corrected them likewise. That changed their energies by −0.03 eV at 0, −0.06 eV at −1, −0.06 eV at −2 and +0.03 eV at −3. DD-RSH-CAM wasn't run in that cell, and its energies at those charges are given the same changes. Any other charge takes the change of the nearest one that was repeated without a trapped carrier, or of that one's earlier structure where the larger cell chose another. Where its own hole is spread and not trapped, that state takes the change of the one without it.", "As the Fermi level rises through the gap, the defect's charge goes from +1 to 0, then −1, then −3. (+1/0) lies 1.09 eV above the valence-band top and 7.04 eV below the conduction-band bottom. (0/−1) lies 1.86 eV above the valence-band top and 6.27 eV below the conduction-band bottom. (−1/−3) lies 7.46 eV above the valence-band top and 0.67 eV below the conduction-band bottom. It takes more than one electron at once (negative U), and there the charge −2 lies 1.24 eV higher.", "Counting from the valence-band top, the study from r²SCAN's energies, in HSE06's gap of 6.6 eV, has (0/−1) at 1.42 eV; (−1/−3) at 6.26 eV. That puts (0/−1) 5.19 eV and (−1/−3) 0.36 eV below HSE06's conduction-band bottom. That study's energy at a charge of 0 isn't plain r²SCAN's, whose self-interaction tends to spread a carrier. The trapped hole's energy is taken from its orbital, as calculated in the same structure without that carrier.", "At a charge of −1, it has 1 O at 1.79 Å and 3 N at 1.87 Å, where Si had 1 O at 1.61 Å and 3 N at 1.72 Å. At a charge of 0, with one unpaired electron and 76% of the atoms' spin on one N, it has 1 O at 1.76 Å and 3 N at 1.84 to 1.99 Å, where Si had 1 O at 1.61 Å and 3 N at 1.72 Å. At a charge of +1, with two unpaired electrons and 76% of the atoms' spin on two N, it has 1 O at 1.74 Å and 3 N at 1.82 to 1.95 Å, where Si had 1 O at 1.61 Å and 3 N at 1.72 Å. At a charge of −3, it has 3 N at 1.95 to 1.99 Å, where Si had 1 O at 1.61 Å and 3 N at 1.72 Å (of which 1 O is now 2.38 Å away), and lies 0.4 Å off the site, and one O atom has moved 1.6 Å away from the defect's site.", "The defect's own relaxation in DD-RSH-CAM gained 0.85 eV at +1, 0.03 eV at 0, 0.02 eV at −1, 0.04 eV at −2 and 0.11 eV at −3. With self-interaction taken out, the study in r²SCAN traps a hole 1.42 eV from the valence-band top, at a charge of 0. Methods can differ by half an eV or more on such a carrier, even on one structure.", "At a charge of 0 the defect can capture an electron from the conduction-band bottom, which frees 6.27 eV. The atoms then move, by 1.6 amu^½ Å in mass-weighted distance, and give 1.25 eV to phonons, so the emission peaks at 5.02 eV. Of that relaxation, 0.30 eV is the correction for the cell's size, mostly for the ions' polarisation beyond it. The motion and its forces are only those within the cell. By the forces that set off that motion, the phonons' mean energy is 93 meV, and so the Huang–Rhys factor is 13. That makes the band 0.80 eV wide at half its height in the cold, and 0.83 eV at 300 K. The two states' parabolas cross 5.0 eV up, which is the classical barrier to capture without light. Any error in DD-RSH-CAM's gap passes into these energies. Stiff modes rule the phonons' mean energy, so the Huang–Rhys factor is a lower bound. This hybrid's light, as it's calculated here, wasn't checked against measurement.", "The search stops at a charge of −3, though the defect may have room for more electrons. So a level may be missing where the Fermi level is high. Runs beyond it were made, but some didn't settle or moved atoms too far out for this cell.", "No starting structure put a second hole into the first one's distortion, so a state with two may lie lower than any here, which would deepen its level or add one.", "In our tests on oxides of Zn, Cd or main-group metals, DD-RSH-CAM's gap was usually wider than the measured one, in nine of them by 0.7 eV on average. So this gap may be too wide, and levels may lie nearer one edge or both than is given.", "The search can miss holes that are trapped on separate anions, and the hybrid was given a further start for them only where its notes say so, on one choice of atoms. So a state with several holes may lie lower than any here, by some tenths of an eV or more, which would move or add levels on the valence band's side."]}, "run_times": ["HSE06 single point, with a search for lower states, in our DFT code (80 atoms): 14 s on one H200.", "HSE06 relaxation, with a search for lower states, in our DFT code, 6 runs (80 atoms): 10 to 37 s each on one H200.", "HSE06 band edges of the host in our DFT code (10 atoms): 11 s on 16 vCPUs (AMD EPYC).", "HSE06 relaxation of the host's own cell in our DFT code (10 atoms): 100 s on 8 vCPUs (Intel Xeon).", "HSE06 band edges of the host in our DFT code (10 atoms): 27 s on 8 vCPUs (Intel Xeon).", "HSE06 relaxation, with a search for lower states, in our DFT code (80 atoms): 338 s on 8 vCPUs (Intel Xeon).", "DD-RSH-CAM single point, with a search for lower states, in our DFT code (80 atoms): 16 s on one H200.", "DD-RSH-CAM relaxation, with a search for lower states, in our DFT code, 6 runs (80 atoms): 15 to 42 s each on one H200.", "DD-RSH-CAM band edges of the host in our DFT code (10 atoms): 16 s on 16 vCPUs (AMD EPYC).", "DD-RSH-CAM relaxation of the host's own cell in our DFT code (10 atoms): 52 s on 8 vCPUs (AMD EPYC).", "DD-RSH-CAM band edges of the host in our DFT code (10 atoms): 79 s on 8 vCPUs (Intel Xeon).", "DD-RSH-CAM relaxation, with a search for lower states, in our DFT code (80 atoms): 464 s on 8 vCPUs (AMD EPYC).", "HSE06 single point, with a search for lower states, in our DFT code (80 atoms): 71 s on 8 vCPUs (AMD EPYC).", "DD-RSH-CAM single point, with a search for lower states, in our DFT code (80 atoms): 107 s on 8 vCPUs (AMD EPYC).", "HSE06 single point of a reference in our DFT code, 2 runs (2 to 4 atoms): 11 to 37 s each on 8 vCPUs (AMD EPYC).", "r²SCAN single point, with a search for lower states, in our DFT code, 4 runs (80 atoms): 29 to 80 s each on 8 vCPUs (AMD EPYC, Intel Xeon).", "r²SCAN single point of a reference in our DFT code, 2 runs (2 to 4 atoms): 3 to 4 s each on 8 vCPUs (AMD EPYC)."]}